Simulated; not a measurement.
{"formula": "KMgAsI6", "space_group": "P312", "property": "Bader charges", "method": {"name": "r²SCAN+rVV10, with Bader's analysis of the density", "program": "our DFT code", "known_error": "In our tests on over 100 crystals, our DFT code's and VASP's mean charges of an element differed by 0.01 e in the median, and by about 0.3 e at most, in perchlorates, where our DFT code's match a calculation with all the electrons."}, "notes": ["A Bader charge is not an oxidation state: in a salt it's usually smaller, and in an alloy it also counts how the atoms share the space.", "Our own script averages the atoms' charges, and gives any maximum of the density on a bond between two like atoms of a non-metal or metalloid to those atoms.", "The values leave out spin–orbit coupling.", "The remaining notes are on the crystal's structure and ground state.", "The gap of a halide in r²SCAN+rVV10 is typically 25 to 35% too narrow, by our tests.", "With spin–orbit coupling a gap in r²SCAN+rVV10 is usually too narrow, so it needn't be nearer the real one than the gap without."], "values": {"mean_charges_e": {"K": 0.83, "Mg": 1.68, "As": 0.69, "I": -0.53}, "mean_basin_volumes_Å3": {"K": 22.5, "Mg": 6.5, "As": 18.5, "I": 50.9}}, "structure": {"cell": {"a": 7.435, "c": 7.468}, "sites": [["K", "1a", 0, 0, 0], ["Mg", "1d", "1/3", "2/3", 0.5], ["As", "1f", "2/3", "1/3", 0.5], ["I", "6l", 0.3698, 0.003, 0.7236]], "relaxed_in": "r²SCAN+rVV10", "starting_structure": "a calculated one from the Alexandria database"}, "ground_state": {"method": "r²SCAN+rVV10", "program": "our DFT code", "energy_above_hull_meV_per_atom": 41, "magnetic_order": "none"}, "run_times": {"this_property": ["Our DFT code, r²SCAN+rVV10 single point with Bader charges (9 atoms, 5×5×5 k-mesh): 73 s on 4 vCPUs (Intel Xeon)."]}}